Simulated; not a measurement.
{"material": "amorphous SiO₂/largely crystalline HfO₂ with an oxide layer of 50% Dy and 50% Ra, at 3.6×10¹⁴ cations/cm²", "family": "thinner and thicker dipole layers between amorphous silica and largely crystalline hafnia", "design": {"dopant": "Ra", "codopant": "Dy", "share": 50, "cations": 4}, "added_cations_1e14_per_cm2": {"Dy": 1.81, "Ra": 1.81}, "method": "Learned potentials made this structure. NEP89 quenched the two films, and PET-MAD relaxed them, and then, with every mass set to 25 u, melted the middle of the stack at 5000 K, held it at 3200 K for 4.5 ps, cooled it to 1400 K in 9 ps and then to 100 K, and relaxed it. r²SCAN in our DFT code at 500 eV (PAW, Γ point, dipole correction) then relaxed it for up to 12 steps, towards 0.12 eV/Å. Atoms tagged 0 stayed where the potentials put them, and those tagged 2 moved as one body. The undoped stacks' and crystalline oxides' values were calculated beforehand in our DFT code, with the same PAW files. A threshold shift is the vacuum step of a blank, which is the same stack with a layer of HfO₂, less this stack's. The learned potential is poor for open 4f shells, so it melted Y in place of Dy, and only the DFT relaxation tells the two apart. There Dy is trivalent, with its 4f electrons held in the core, so their levels are left out of the gap. The blank's layer has as many cations as this one. What HSE06 adds to the blank is taken from a blank with eight. No cell was tested for whether bonds still join the silica to the hafnia.", "check_against_measurements": "At this dose the method failed its check. With La, Al and Y, mean shifts from the blank were 0.165 V off, where predicting no shift gives 0.166, though the three came out in the measured order. From the stack with no layer, which wasn't the check's zero, they were 0.05 V off. The measured values were interpolated or scaled from other doses, and the other elements and quantities are unchecked at this one. Measured with Dy alone, in other stacks: about −0.25 V from a 1 nm cap, of which an unknown share reached the interface (Van Elshocht et al., Journal of Vacuum Science and Technology B 27, 209, 2009). No measured shift was compared for Ra.", "limits": "There is no silicon channel, gate metal or fixed charge, and the layer was put at the interface by hand. The potentials have no explicit long-range electrostatics. PET-MAD's energies favour large dipoles more than r²SCAN's do, so it probably exaggerates differences between layers. The slab's free faces can set its gap. The melt's height is fixed by an assumed volume for each oxide, which the added thickness mostly repeats.", "note": "This is one small glass. Its step scatters from glass to glass by 0.6 to 1.2 V, depending on the layer, so only the mean of many is a prediction. A state's shares are as our DFT code divides it among the atoms, and another division would give other shares.", "caution": "Some of these results are doubtful; see the notes after them.", "zero_of_the_shifts": "The blank only adds HfO₂ to HfO₂, which should shift nothing, yet its vacuum step lies 0.21 ± 0.05 V from that of the stack with no layer, for an unknown cause. So the zero of these shifts is unsure by about that much, and those from the blank were mostly more negative than the measured ones.", "threshold_shift_of_all_cells_V": {"mean": -0.518, "standard_error": 0.079, "cells": 128, "mean_from_the_stack_with_no_layer": -0.305}, "r2SCAN": {"vacuum_step_hafnia_less_silica_eV": -2.594, "slab_gap_eV": 3.667, "highest_filled_state_shares": {"Si": 0.04, "O": 0.95, "Hf": 0.0, "Ra": 0.0, "Dy": 0.01}, "lowest_empty_state_shares": {"Si": 0.0, "O": 0.4, "Hf": 0.6, "Ra": 0.0, "Dy": 0.0}, "threshold_shift_V": 0.77, "largest_force_left_eV_per_angstrom": 1.646, "dopants": {"Dy": {"effective_coordination_number": 5.3, "oxygen_bond_angstrom": 2.232, "share_of_its_oxygens_on_Si": 0.75, "share_of_its_oxygens_on_Hf": 0.5}, "Ra": {"effective_coordination_number": 6.07, "oxygen_bond_angstrom": 2.825, "share_of_its_oxygens_on_Si": 0.57, "share_of_its_oxygens_on_Hf": 0.57}}, "Si_O_Si_bridges": 42, "oxygens_on_one_Si": 13, "O_O_bonds": 0}, "structure_from_the_learned_potentials": {"cell_angstrom": [10.5, 10.5, 28.0], "elements": "Si O Si O O O O O O Si O O Si O O O Si O O O Si O O O Si O O O O O Si O Si Si Si Si Si Si O O O O O Si Si O O O Si O O Si O Si Si O O Si O Si O O O O Si O O O O O Si O O Hf O O O O O O O O Hf Hf O Hf O O Hf O O O O O O O O O Hf Hf Hf Hf Hf Hf Hf O Hf O O O O O Hf Hf Hf Hf O O O Hf O O O Hf O O O Hf O O O O O Hf Hf O O O O Hf O Hf O O Ra O O O Dy O Dy O Ra", "tags": "001010011000010001111111000001010000111000110110110101100110010001101110211221221112112121212112221212111221111211212211222211222212122112121221111111111", "positions_angstrom": [[4.132, 8.754, 5.87], [2.688, 8.373, 5.169], [1.53, 10.244, 11.711], [7.721, 10.191, 6.232], [1.602, 0.078, 13.374], [3.812, 10.216, 6.478], [1.936, 1.716, 5.989], [4.118, 2.581, 10.222], [6.695, 2.517, 10.515], [5.612, 3.394, 6.582], [0.353, 2.418, 8.079], [10.269, 0.332, 6.585], [8.254, 7.881, 8.406], [1.554, 6.754, 12.767], [8.756, 3.938, 7.841], [3.432, 5.638, 8.289], [9.342, 2.672, 8.672], [6.033, 1.177, 12.804], [3.052, 9.384, 11.817], [0.427, 2.991, 12.607], [4.142, 9.005, 10.652], [5.428, 8.395, 11.328], [8.468, 1.972, 12.451], [1.475, 6.48, 10.072], [0.407, 1.832, 6.54], [3.043, 1.366, 8.258], [9.001, 9.326, 8.389], [4.945, 4.82, 6.159], [0.233, 7.231, 5.49], [7.901, 8.314, 12.496], [9.237, 6.753, 5.929], [3.508, 7.97, 9.58], [8.638, 3.799, 6.214], [2.546, 6.866, 8.914], [3.883, 5.871, 6.734], [1.753, 7.31, 6.016], [0.817, 7.214, 11.373], [9.952, 2.121, 11.675], [4.463, 10.426, 9.893], [9.83, 2.774, 5.713], [2.514, 5.866, 5.838], [5.71, 3.415, 8.187], [2.131, 0.927, 10.702], [0.967, 2.036, 17.048], [7.04, 8.724, 6.012], [5.404, 4.771, 10.645], [0.72, 8.831, 11.301], [8.46, 1.379, 8.194], [5.469, 3.364, 9.808], [0.337, 1.039, 18.15], [4.424, 7.41, 6.759], [8.268, 7.152, 11.453], [5.634, 8.903, 5.208], [6.035, 5.131, 12.12], [5.232, 1.184, 14.226], [9.16, 6.843, 7.552], [8.917, 5.226, 5.501], [3.439, 1.17, 9.793], [7.955, 7.417, 9.888], [3.354, 1.25, 6.69], [6.888, 8.104, 7.534], [9.816, 6.682, 11.544], [7.098, 3.296, 5.917], [4.581, 2.198, 6.178], [8.854, 0.055, 7.344], [1.245, 8.568, 15.423], [9.536, 2.828, 10.26], [1.863, 7.658, 7.636], [7.468, 5.816, 11.891], [5.229, 5.948, 13.249], [6.931, 2.339, 12.107], [8.114, 7.74, 5.266], [9.173, 1.508, 22.777], [6.864, 1.334, 17.3], [4.937, 4.716, 18.061], [6.364, 1.506, 22.827], [9.174, 5.01, 22.775], [8.104, 8.543, 19.12], [1.434, 3.257, 21.016], [3.929, 8.507, 22.778], [7.986, 5.08, 19.203], [10.46, 4.977, 18.876], [2.82, 9.964, 14.824], [10.468, 10.255, 22.404], [10.434, 3.328, 17.011], [3.817, 3.187, 18.74], [3.924, 1.513, 22.773], [2.631, 4.975, 19.146], [7.802, 1.508, 21.304], [8.16, 1.492, 19.136], [3.965, 6.756, 20.818], [2.899, 10.0, 16.947], [9.18, 8.509, 22.778], [6.266, 1.593, 15.411], [6.421, 3.694, 12.862], [3.921, 5.011, 22.779], [6.363, 5.006, 22.828], [3.959, 3.264, 20.818], [1.661, 8.325, 17.455], [5.218, 6.757, 22.404], [7.056, 8.486, 17.092], [2.553, 5.008, 21.302], [9.025, 3.472, 18.662], [9.355, 6.75, 18.646], [4.157, 6.495, 18.664], [6.684, 3.258, 21.015], [10.471, 6.757, 22.4], [1.195, 1.368, 15.607], [8.32, 10.308, 17.022], [5.802, 10.016, 17.793], [2.328, 2.994, 17.33], [9.21, 3.256, 20.821], [1.362, 4.978, 17.404], [2.021, 6.822, 14.615], [7.801, 5.008, 21.304], [4.027, 10.372, 18.636], [9.213, 10.256, 20.82], [1.115, 5.008, 22.825], [10.421, 0.572, 11.642], [9.388, 10.254, 18.755], [1.114, 1.506, 22.831], [6.37, 8.509, 22.83], [6.688, 10.256, 21.012], [5.214, 3.258, 22.402], [7.7, 3.156, 17.194], [5.174, 1.815, 18.299], [6.689, 6.759, 21.017], [5.221, 10.256, 22.402], [1.437, 10.258, 21.016], [3.964, 10.254, 20.821], [0.142, 8.646, 18.694], [9.214, 6.759, 20.818], [4.8, 10.128, 14.402], [2.556, 8.509, 21.304], [2.55, 1.508, 21.305], [2.849, 1.398, 19.26], [5.532, 7.348, 17.669], [1.44, 6.759, 21.01], [0.354, 6.704, 17.107], [10.464, 3.256, 22.404], [8.186, 6.794, 17.085], [7.806, 8.508, 21.305], [1.121, 8.506, 22.827], [3.042, 8.493, 19.08], [9.195, 9.944, 13.909], [3.802, 1.932, 14.322], [1.804, 4.891, 15.252], [2.818, 6.64, 17.119], [1.855, 2.881, 14.124], [6.953, 8.384, 15.178], [5.631, 8.176, 13.395], [3.56, 8.004, 14.526], [6.452, 5.081, 15.841]]}, "structure_after_r2SCAN": {"cell_angstrom": [10.5, 10.5, 28.0], "elements": "Si O Si O O O O O O Si O O Si O O O Si O O O Si O O O Si O O O O O Si O Si Si Si Si Si Si O O O O O Si Si O O O Si O O Si O Si Si O O Si O Si O O O O Si O O O O O Si O O Hf O O O O O O O O Hf Hf O Hf O O Hf O O O O O O O O O Hf Hf Hf Hf Hf Hf Hf O Hf O O O O O Hf Hf Hf Hf O O O Hf O O O Hf O O O Hf O O O O O Hf Hf O O O O Hf O Hf O O Ra O O O Dy O Dy O Ra", "tags": "001010011000010001111111000001010000111000110110110101100110010001101110211221221112112121212112221212111221111211212211222211222212122112121221111111111", "positions_angstrom": [[4.132, 8.754, 5.87], [2.688, 8.373, 5.169], [1.479, 10.147, 11.653], [7.721, 10.191, 6.232], [1.571, 0.027, 13.289], [3.812, 10.216, 6.478], [1.936, 1.716, 5.989], [4.155, 2.48, 10.234], [6.747, 2.451, 10.404], [5.612, 3.394, 6.582], [0.353, 2.418, 8.079], [10.269, 0.332, 6.585], [8.254, 7.881, 8.406], [1.727, 6.436, 12.552], [8.756, 3.938, 7.841], [3.432, 5.638, 8.289], [9.342, 2.672, 8.672], [5.953, 1.168, 12.608], [3.175, 9.365, 11.999], [0.415, 2.688, 12.594], [4.187, 8.952, 10.736], [5.516, 8.331, 11.274], [8.465, 1.731, 12.37], [1.403, 6.354, 9.938], [0.407, 1.832, 6.54], [3.043, 1.366, 8.258], [9.001, 9.326, 8.389], [4.945, 4.82, 6.159], [0.233, 7.231, 5.49], [8.08, 8.289, 12.426], [9.237, 6.753, 5.929], [3.401, 7.944, 9.745], [8.638, 3.799, 6.214], [2.546, 6.866, 8.914], [3.883, 5.871, 6.734], [1.753, 7.31, 6.016], [0.866, 7.016, 11.315], [9.932, 1.909, 11.605], [4.456, 10.332, 9.893], [9.83, 2.774, 5.713], [2.514, 5.866, 5.838], [5.71, 3.415, 8.187], [2.156, 0.775, 10.655], [1.033, 1.708, 16.921], [7.04, 8.724, 6.012], [5.399, 4.696, 10.594], [0.875, 8.636, 11.299], [8.46, 1.379, 8.194], [5.481, 3.275, 9.775], [0.323, 1.04, 18.191], [4.424, 7.41, 6.759], [8.343, 7.142, 11.404], [5.634, 8.903, 5.208], [6.016, 4.997, 12.058], [5.342, 0.936, 14.06], [9.16, 6.843, 7.552], [8.917, 5.226, 5.501], [3.458, 1.09, 9.77], [7.995, 7.39, 9.877], [3.354, 1.25, 6.69], [6.888, 8.104, 7.534], [9.838, 6.544, 11.53], [7.098, 3.296, 5.917], [4.581, 2.198, 6.178], [8.854, 0.055, 7.344], [1.637, 7.963, 14.96], [9.539, 2.761, 10.267], [1.863, 7.658, 7.636], [7.289, 5.986, 11.915], [5.13, 5.651, 13.212], [6.987, 2.212, 11.981], [8.114, 7.74, 5.266], [9.354, 1.095, 22.48], [6.997, 0.96, 17.046], [5.075, 4.283, 17.735], [6.545, 1.092, 22.53], [9.355, 4.597, 22.477], [8.371, 8.153, 18.84], [1.615, 2.844, 20.718], [4.11, 8.093, 22.481], [8.164, 4.673, 18.935], [10.65, 4.519, 18.579], [3.106, 9.514, 14.283], [10.649, 9.842, 22.106], [10.621, 3.042, 16.619], [3.956, 2.782, 18.442], [4.105, 1.1, 22.476], [2.797, 4.597, 18.838], [7.982, 1.094, 21.007], [8.206, 1.094, 18.896], [4.146, 6.343, 20.521], [3.195, 9.586, 16.512], [9.361, 8.095, 22.48], [6.323, 1.467, 15.224], [6.658, 3.639, 12.724], [4.102, 4.597, 22.481], [6.544, 4.593, 22.531], [4.14, 2.851, 20.521], [1.938, 7.958, 16.995], [5.399, 6.344, 22.106], [7.291, 8.078, 16.887], [2.734, 4.595, 21.005], [9.224, 3.027, 18.376], [9.54, 6.264, 18.385], [4.337, 6.082, 18.306], [6.865, 2.844, 20.717], [10.652, 6.344, 22.102], [1.075, 0.814, 15.626], [8.49, 9.99, 16.744], [6.025, 9.603, 17.591], [2.456, 2.559, 17.068], [9.391, 2.843, 20.523], [1.562, 4.61, 17.06], [2.675, 6.264, 14.248], [7.982, 4.594, 21.006], [4.173, 9.976, 18.28], [9.394, 9.842, 20.522], [1.296, 4.595, 22.528], [10.406, 0.369, 11.45], [9.547, 9.929, 18.468], [1.295, 1.093, 22.534], [6.551, 8.095, 22.532], [6.868, 9.843, 20.714], [5.395, 2.844, 22.104], [7.93, 2.729, 16.922], [5.292, 1.389, 18.031], [6.87, 6.345, 20.72], [5.402, 9.842, 22.105], [1.618, 9.844, 20.718], [4.145, 9.841, 20.523], [0.458, 8.617, 18.12], [9.395, 6.346, 20.52], [5.167, 9.846, 14.175], [2.738, 8.095, 21.006], [2.731, 1.095, 21.007], [2.978, 0.972, 18.961], [5.736, 6.926, 17.34], [1.621, 6.346, 20.712], [0.595, 6.356, 16.982], [10.645, 2.843, 22.107], [8.404, 6.368, 16.846], [7.987, 8.094, 21.008], [1.302, 8.093, 22.529], [3.22, 8.064, 18.731], [9.398, 9.709, 13.964], [3.852, 1.448, 14.22], [2.071, 4.41, 15.012], [3.086, 6.218, 16.696], [1.81, 2.302, 14.089], [7.343, 8.061, 14.996], [6.025, 7.881, 13.264], [4.011, 7.712, 14.21], [6.729, 4.621, 15.597]]}, "notes_on_the_results": {"known_limit": "Where our DFT code holds a lanthanide's 4f shell in the core, it uses pslibrary's PAW files with an added f projector. That projector was set by agreement with VASP, so a repeat in VASP isn't wholly independent. "}, "run_times": ["melt and quench of 2 cells with the learned potential PET-MAD, 64 runs (153 atoms): 2,595 to 5,361 s each on 4 vCPUs (AMD EPYC, Intel Xeon).", "r²SCAN relaxation in our DFT code, 128 runs (153 atoms): 208 to 2,687 s each on 16 vCPUs (AMD EPYC, Intel Xeon).", "HSE06 single point in our DFT code, 4 runs (153 atoms): 413 to 945 s each on 16 vCPUs (AMD EPYC, Intel Xeon)."]}